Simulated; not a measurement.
{"what": "the O 1s XPS line, atom by atom", "series": ["the O 1s line in this stack, by the atom's bonds and depth, with typical atoms of the commonest and the most unlike bondings", "the core lines of amorphous Al₂O₃ between electrodes, by the electrode", "the O 1s line of O in each bonding at an interface, from that of the amorphous Al₂O₃ there, by the stack"], "stack": "amorphous Al₂O₃ between TaN(001) electrodes", "model": "The clean cell has 315 atoms and an area of 126 Å², with sides of 11.2 and 11.2 Å. It repeats the electrode and the oxide with no vacuum, so it's a shorted capacitor with two interfaces, whose outer planes of metal are 17.7 Å apart. The electrode is 5 atomic planes of stoichiometric rock-salt TaN(001). It has r²SCAN's lattice. The oxide has its exact formula, with no further oxygen for the electrode. So thin a glass lies partly in layers along the electrodes. The learned potential PET-MAD melted the oxide and cooled it over 19 ps to its bulk's density, with springs that kept the electrode whole and the layers from mixing. r²SCAN took one of 2 such stacks, in which less space charge was frozen than in the lowest, tried 14 local disturbances on it (none of the last round lowered it by over 0.06 eV), and relaxed its atoms and period. It is one model, and a real interface has many structures. A barrier comes from a straight line through the oxide's inner potentials, extended towards the metal, though in a glass they can bend. ", "method": "XPS binding energies by ΔSCF in VASP 6.6.1, with plane waves to 420 eV and PAW potentials, in the meta-GGA r²SCAN, the meta-GGA LAK and the GGA PBEsol, each self-consistent. A binding energy is the total energy with one core electron taken from one atom, less the ground state's, with the atoms held. The valence electrons relax about the hole. The hole is spherical and has no spin, and the other core electrons are frozen, so there are no multiplets, spin–orbit splittings, satellites or widths. The structures were relaxed beforehand in our DFT code's r²SCAN. The runs have the one k-point (¼, ¼, 0), 0.2 eV of Gaussian smearing and no spin. The electron goes to the Fermi level, so the cell stays neutral. The hole's periodic images are removed by this study's own model of a Gaussian charge between grounded plates, with the oxide's calculated optical permittivity. The metal's electrons screen the hole, partly on its own atom, whose gain is counted in the bands within about 1 eV of the Fermi level. Holes are made only in the metal and within about 5.5 Å of it, since in so small a cell a further one and its images can pull the oxide's conduction band down to the Fermi level. The PAW files are Al_GW, N, O and Ta_sv_GW. Where mixing didn't settle, a run went on by direct minimisation, and any error from FEXCP is that first try's.", "known_errors": "Against measurements, this study's HSE06 values (r²SCAN's at metals) were off on average by 0.32 eV (28.4%) in 55 shifts of atoms at interfaces or defects (with the right sign in 50 of the 51 of 0.3 eV or more), 0.33 eV (12.1%) in 16 shifts between layers (with the right sign in 16 of the 16 of 0.3 eV or more) and 0.42 eV (42% of a typical shift of 1 eV) in 38 lines counted from another element's or from a metal's Fermi level. Our marks are 25% with nine right signs in ten for each of the first two groups, and 0.5 eV for the third. By those, the first misses. Without GeO₂'s values, whose miss led us to change Ge's PAW file, the first group was 0.29 eV (26.6%) off, and the first misses. 49 more measured values have no calculated one. A measured peak's assignment to a bonding is itself often inferred, and some were measured on another shell, as Ga's and Ge's 3d. Of the shifts in the first two groups, O's 12 were 0.50 eV (32.1%) off. As a test of the frozen core, HSE06's shifts between gas molecules were set against all-electron ΔSCF in PySCF: O 1s was, on average over 15 shifts, 0.02 eV (1%) off. The oxide's binding energies include this model's interface dipole, and are probably too high: against 18 measurements, such stacks' barriers for electrons in our DFT code's HSE06 were 0.8 eV off on average (25%) with oxidised interfaces and 1.3 eV (42%) with stoichiometric ones, mostly too low. In r²SCAN, in two stacks on Ru, a 4 × 4 mesh of k-points lowered the metal's line by 0.12 to 0.13 eV, which can be most of a metal atom's shift, and six of the oxide's by up to 0.06 eV (6% of a shift of 1 eV). In four stacks, twice the area moved eight of the oxide's lines by −0.07 to +0.12 eV. It raised most those whose hole draws part of an electron into the oxide, as happens where the barrier is low. ", "conventions": "A shift is positive where the binding energy is higher, and counts from a layer's mean line in the clean stack: O 1s from that of the amorphous Al₂O₃. A mean line is that of the layer's regular inner atoms, with their mean initial state and the mean screening of up to three of them. In the oxide they are those 3 to 5.5 Å from the metal, which screens them more than it would a thick film, and so unevenly that this zero is uncertain by a few tenths of an eV. A shift's initial-state part is that of the core's Kohn–Sham level in the ground state, and its final-state part is the rest, which comes from how the hole is screened. Each binding energy is calculated as a difference from the same line in a gas, and put on an absolute scale by the measured O 1s at 539.9 eV in H₂O (as given in Huang, J. Chem. Theory Comput., 20, 7990, 2024). A shift uses no measured value. Bader charges are our DFT code's, in r²SCAN, without the hole. Atoms keep their numbers in the clean stack. A depth counts from the plane that divides two layers, which an interface's own atoms can lie on either side of.", "mean_lines": [{"line": "O 1s", "layer": "amorphous Al₂O₃", "inner_atoms": 40, "of_which_a_hole_counts_in_the_mean": 3, "shift_eV": "the zero", "O 1s binding energy from the Fermi level, eV": {"r²SCAN": 532.7, "LAK": 532.81, "PBEsol": 532.6}, "standard_deviation_of_their_initial_state_shifts_in_PBEsol_eV": 0.4, "part of the line that is screening by the other layers, in the continuum model, eV": -0.41}], "atoms_with_a_hole": [{"atom": "O191", "place": "1.9 Å into the amorphous Al₂O₃ from the electrode's outer plane at interface 1", "bonds_angstrom": {"Al175": 1.798, "Al249": 1.947, "Ta124": 2.125}, "bond_angles_degrees": [96, 117, 135], "bader_charge": -1.61, "O 1s shift, eV": {"r²SCAN": -1.16, "LAK": -1.17, "PBEsol": -1.02}, "parts_of_PBEsol's_shift_eV": {"initial_state": -0.3, "final_state": -0.72}, "O 1s binding energy from the Fermi level, eV": {"r²SCAN": 531.54, "LAK": 531.64, "PBEsol": 531.58}, "its_gain_of_electrons_with_the_hole_in_r²SCAN": 0.0}, {"atom": "O276", "place": "4.0 Å into the amorphous Al₂O₃ from the electrode's outer plane at interface 1", "bonds_angstrom": {"Al225": 1.697, "Al175": 1.735}, "bond_angles_degrees": [126], "bader_charge": -1.7, "O 1s shift, eV": {"r²SCAN": -0.87, "LAK": -0.83, "PBEsol": -0.9}, "parts_of_PBEsol's_shift_eV": {"initial_state": -0.75, "final_state": -0.15}, "O 1s binding energy from the Fermi level, eV": {"r²SCAN": 531.83, "LAK": 531.98, "PBEsol": 531.71}, "its_gain_of_electrons_with_the_hole_in_r²SCAN": 0.01}, {"atom": "O131", "place": "4.7 Å into the amorphous Al₂O₃ from the electrode's outer plane at interface 1", "bonds_angstrom": {"Al224": 1.74, "Al285": 1.778, "Al226": 1.788}, "bond_angles_degrees": [93, 117, 142], "bader_charge": -1.73, "O 1s shift, eV": {"r²SCAN": 0.37, "LAK": 0.37, "PBEsol": 0.36}, "parts_of_PBEsol's_shift_eV": {"initial_state": 0.06, "final_state": 0.3}, "O 1s binding energy from the Fermi level, eV": {"r²SCAN": 533.07, "LAK": 533.18, "PBEsol": 532.96}, "its_gain_of_electrons_with_the_hole_in_r²SCAN": 0.0}, {"atom": "O210", "place": "5.4 Å into the amorphous Al₂O₃ from the electrode's outer plane at interface 1", "bonds_angstrom": {"Al150": 1.869, "Al303": 1.893, "Al284": 1.973, "Al314": 2.096}, "bader_charge": -1.73, "O 1s shift, eV": {"r²SCAN": -0.03, "LAK": -0.06, "PBEsol": -0.02}, "parts_of_PBEsol's_shift_eV": {"initial_state": 0.0, "final_state": -0.02}, "O 1s binding energy from the Fermi level, eV": {"r²SCAN": 532.67, "LAK": 532.74, "PBEsol": 532.58}, "its_gain_of_electrons_with_the_hole_in_r²SCAN": 0.0}, {"atom": "O179", "place": "5.2 Å into the amorphous Al₂O₃ from the electrode's outer plane at interface 2", "bonds_angstrom": {"Al297": 1.78, "Al291": 1.89, "Al294": 1.946, "Al287": 2.161}, "bader_charge": -1.74, "O 1s shift, eV": {"r²SCAN": 0.57, "LAK": 0.56, "PBEsol": 0.54}, "parts_of_PBEsol's_shift_eV": {"initial_state": 0.45, "final_state": 0.09}, "O 1s binding energy from the Fermi level, eV": {"r²SCAN": 533.27, "LAK": 533.37, "PBEsol": 533.14}, "its_gain_of_electrons_with_the_hole_in_r²SCAN": 0.0}, {"atom": "O178", "place": "3.8 Å into the amorphous Al₂O₃ from the electrode's outer plane at interface 2", "bonds_angstrom": {"Al301": 1.799, "Al172": 1.811, "Al231": 1.901}, "bond_angles_degrees": [96, 101, 139], "bader_charge": -1.72, "O 1s shift, eV": {"r²SCAN": -0.61, "LAK": -0.63, "PBEsol": -0.54}, "parts_of_PBEsol's_shift_eV": {"initial_state": -0.48, "final_state": -0.06}, "O 1s binding energy from the Fermi level, eV": {"r²SCAN": 532.08, "LAK": 532.18, "PBEsol": 532.06}, "its_gain_of_electrons_with_the_hole_in_r²SCAN": 0.0}, {"atom": "O236", "place": "3.6 Å into the amorphous Al₂O₃ from the electrode's outer plane at interface 2", "bonds_angstrom": {"Al158": 1.737, "Al294": 1.769, "Al231": 1.895}, "bond_angles_degrees": [101, 118, 141], "bader_charge": -1.74, "O 1s shift, eV": {"r²SCAN": -0.38, "LAK": -0.43, "PBEsol": -0.3}, "parts_of_PBEsol's_shift_eV": {"initial_state": -0.26, "final_state": -0.04}, "O 1s binding energy from the Fermi level, eV": {"r²SCAN": 532.32, "LAK": 532.38, "PBEsol": 532.31}, "its_gain_of_electrons_with_the_hole_in_r²SCAN": 0.0}, {"atom": "O250", "place": "2.0 Å into the amorphous Al₂O₃ from the electrode's outer plane at interface 2", "bonds_angstrom": {"Al202": 1.812, "Al174": 1.897, "Al309": 1.991, "Ta22": 2.185}, "bader_charge": -1.66, "O 1s shift, eV": {"r²SCAN": -0.41, "LAK": -0.44, "PBEsol": -0.29}, "parts_of_PBEsol's_shift_eV": {"initial_state": 0.12, "final_state": -0.41}, "O 1s binding energy from the Fermi level, eV": {"r²SCAN": 532.29, "LAK": 532.36, "PBEsol": 532.31}, "its_gain_of_electrons_with_the_hole_in_r²SCAN": -0.01}, {"atom": "O245", "place": "2.0 Å into the amorphous Al₂O₃ from the electrode's outer plane at interface 2", "bonds_angstrom": {"Al305": 1.706, "Ta6": 1.9}, "bond_angles_degrees": [139], "bader_charge": -1.44, "O 1s shift, eV": {"r²SCAN": -1.84, "LAK": -1.85, "PBEsol": -1.69}, "parts_of_PBEsol's_shift_eV": {"initial_state": -0.72, "final_state": -0.97}, "O 1s binding energy from the Fermi level, eV": {"r²SCAN": 530.86, "LAK": 530.95, "PBEsol": 530.92}, "its_gain_of_electrons_with_the_hole_in_r²SCAN": -0.01}], "agreement_of_the_functionals_on_those_shifts": {"margin": 0.1, "all methods": {"on_each_atom's_sign": {"agree": 8, "disagree": 0, "too_close_to_tell": 1}, "on_each_pair's_order": {"agree": 35, "disagree": 0, "too_close_to_tell": 1}}, "LAK against r²SCAN": {"on_each_atom's_sign": {"agree": 8, "disagree": 0, "too_close_to_tell": 1}, "on_each_pair's_order": {"agree": 35, "disagree": 0, "too_close_to_tell": 1}, "mean_difference": -0.0133, "mean_absolute_difference_as_percent_of_the_mean_size": 3.2, "mean_absolute_difference_in_changes_between_atoms_as_percent_of_their_mean_size": 3.1}, "PBEsol against r²SCAN": {"on_each_atom's_sign": {"agree": 8, "disagree": 0, "too_close_to_tell": 1}, "on_each_pair's_order": {"agree": 35, "disagree": 0, "too_close_to_tell": 1}, "mean_difference": 0.0556, "mean_absolute_difference_as_percent_of_the_mean_size": 10.3, "mean_absolute_difference_in_changes_between_atoms_as_percent_of_their_mean_size": 9.7}}, "PBEsol's initial-state shifts of all the O atoms, with no hole": [{"layer": "amorphous Al₂O₃", "bonded_to": "two Al", "atoms": 3, "mean_eV": -1.09, "range_eV": [-1.44, -0.75]}, {"layer": "amorphous Al₂O₃", "bonded_to": "three Al", "atoms": 68, "mean_eV": 0.06, "range_eV": [-0.74, 1.1]}, {"layer": "amorphous Al₂O₃", "bonded_to": "four Al", "atoms": 16, "mean_eV": 0.29, "range_eV": [-0.64, 0.85]}, {"layer": "amorphous Al₂O₃", "bonded_to": "three Al and one Ta", "atoms": 15, "mean_eV": 0.31, "range_eV": [-0.08, 0.62]}, {"layer": "amorphous Al₂O₃", "bonded_to": "two Al and one Ta", "atoms": 8, "mean_eV": -0.27, "range_eV": [-0.58, 0.13]}, {"layer": "amorphous Al₂O₃", "bonded_to": "one Al and one Ta", "atoms": 1, "mean_eV": -0.72}], "median minutes for one hole on 32 CPUs, with each functional starting from the last one's orbitals": {"PBEsol": 13.4, "r²SCAN": 7.5, "LAK": 6.4}, "run_times": ["single points of the ground state in VASP, in PBEsol, then r²SCAN, then LAK (315 atoms): 4,841 s on 32 vCPUs (AMD EPYC).", "single points with a core hole in VASP, in PBEsol, then r²SCAN, then LAK, 9 runs (315 atoms): 1,242 to 2,091 s each on 32 vCPUs (AMD EPYC, Intel Xeon)."]}